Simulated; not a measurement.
{"material": "amorphous SiO₂/largely crystalline HfO₂ with an oxide layer of 75% V and 25% Ta", "family": "dipole layers between amorphous silica and largely crystalline hafnia", "design": {"dopant": "Ta", "codopant": "V", "share": 75}, "added_cations_1e14_per_cm2": {"Ta": 1.81, "V": 5.44}, "method": "Learned potentials made this structure. NEP89 quenched the two films, and PET-MAD relaxed them, and then, with every mass set to 25 u, melted the middle of the stack at 5000 K, held it at 3200 K for 4.5 ps, cooled it to 1400 K in 9 ps and then to 100 K, and relaxed it. r²SCAN at 500 eV (PAW, Γ point, dipole correction) then relaxed it for up to 12 steps, towards 0.12 eV/Å. Atoms tagged 0 stayed where the potentials put them, and those tagged 2 moved as one body. The undoped stacks' and crystalline oxides' values were calculated beforehand in the DFT code, with the same PAW files. A threshold shift is the vacuum step of a blank, which is the same stack with a layer of HfO₂, less this stack's.", "check_against_measurements": "This method missed its check: for six elements, differences between mean shifts were 0.32 V off, where 0.25 was allowed and predicting no change gives 0.44. That supports a large change's direction, and not its size. The other quantities are unchecked. No measured shift was compared for V.", "limits": "There is no silicon channel, gate metal or fixed charge, and the layer was put at the interface by hand. The potentials have no explicit long-range electrostatics. PET-MAD's energies favour large dipoles more than r²SCAN's do, so it probably exaggerates differences between layers. The slab's free faces can set its gap. The melt's height is fixed by an assumed volume for each oxide, which the added thickness mostly repeats.", "note": "This is one small glass. Its step scatters from glass to glass by 0.6 to 1.2 V, depending on the layer, so only the mean of many is a prediction. A state's shares are as the DFT code divides it among the atoms, and another division would give other shares.", "zero_of_the_shifts": "The blank only adds HfO₂ to HfO₂, which should shift nothing, yet its vacuum step lies 0.26 ± 0.05 V from that of the stack with no layer, for an unknown cause. So the zero of these shifts is unsure by about that much, and those from the blank were mostly more negative than the measured ones.", "threshold_shift_of_all_cells_V": {"mean": -0.383, "standard_error": 0.068, "cells": 124, "mean_from_the_stack_with_no_layer": -0.123}, "r2SCAN": {"vacuum_step_hafnia_less_silica_eV": -0.413, "slab_gap_eV": 1.829, "highest_filled_state_shares": {"O": 0.96, "Si": 0.0, "Hf": 0.04, "V": 0.0, "Ta": 0.0}, "lowest_empty_state_shares": {"O": 0.27, "Si": 0.02, "Hf": 0.0, "V": 0.7, "Ta": 0.0}, "threshold_shift_V": -1.586, "largest_force_left_eV_per_angstrom": 0.094, "dopants": {"Ta": {"effective_coordination_number": 4.46, "oxygen_bond_angstrom": 1.902, "share_of_its_oxygens_on_Si": 0.1, "share_of_its_oxygens_on_Hf": 0.7}, "V": {"effective_coordination_number": 3.83, "oxygen_bond_angstrom": 1.703, "share_of_its_oxygens_on_Si": 0.25, "share_of_its_oxygens_on_Hf": 0.58}}, "Si_O_Si_bridges": 44, "oxygens_on_one_Si": 8, "O_O_bonds": 0}, "HSE06_on_that_structure": {"vacuum_step_hafnia_less_silica_eV": -0.463, "slab_gap_eV": 3.04}, "structure_from_the_learned_potentials": {"cell_angstrom": [10.5, 10.5, 30.0], "elements": "O O O O Si O O Si O O O Si O O Si O O Si O O O O O O O O O O Si O Si O Si O O Si O Si O O O O Si O Si O O Si O O Si Si Si O O Si O O O O O Si Si O Si Si O Si Si Si O O O O O O O O O O O Hf Hf O Hf Hf O O O O O O O O O O O O O Hf O Hf O Hf O O O Hf O O O O Hf O O O O O Hf O Hf O Hf Hf Hf Hf Hf Hf Hf Hf O O O Hf Hf O O Hf O O O Hf O Hf O O O O O V O V O O O O O O O O O O O V V V Ta O O Ta O V", "tags": "1011110101001111001100110100100110001000100101010101011100000001010010011121111122212121112221212222221212111222111122121121111121221222222211121111111111111111111111111111", "positions_angstrom": [[1.332, 1.763, 10.12], [8.316, 8.392, 5.461], [4.765, 2.913, 10.908], [0.74, 10.464, 11.987], [1.265, 1.47, 11.749], [9.533, 6.725, 13.089], [6.318, 6.711, 5.282], [3.788, 0.958, 13.508], [1.421, 1.264, 5.536], [5.85, 0.668, 10.404], [6.534, 1.057, 5.961], [5.37, 5.598, 5.974], [5.752, 8.629, 9.859], [4.293, 5.097, 9.592], [7.004, 8.617, 10.907], [0.21, 2.452, 12.47], [9.181, 1.003, 5.602], [1.27, 0.757, 8.833], [4.898, 3.599, 16.008], [7.311, 2.343, 11.626], [0.269, 9.429, 5.737], [5.67, 9.144, 5.769], [7.57, 7.212, 11.439], [3.321, 7.416, 9.187], [2.613, 5.385, 7.577], [6.567, 4.732, 10.904], [7.86, 4.992, 8.139], [8.038, 2.604, 7.319], [4.948, 4.515, 10.931], [3.978, 0.631, 5.737], [2.709, 4.539, 6.193], [9.512, 6.088, 10.169], [3.374, 8.214, 10.591], [3.137, 3.019, 6.49], [5.168, 0.045, 8.035], [8.206, 8.943, 8.361], [0.983, 9.78, 9.492], [0.126, 0.5, 6.12], [1.202, 4.577, 5.601], [2.591, 0.856, 7.906], [2.694, 1.591, 12.494], [9.595, 8.329, 7.783], [6.825, 8.054, 6.044], [4.367, 7.662, 11.799], [2.78, 1.459, 6.405], [3.612, 9.797, 10.202], [8.992, 4.563, 5.799], [9.18, 6.978, 11.495], [10.44, 6.802, 5.809], [5.254, 1.405, 12.97], [10.389, 5.257, 6.282], [0.76, 9.203, 10.99], [3.793, 6.082, 8.418], [6.541, 9.395, 12.265], [8.937, 3.637, 9.926], [5.79, 1.82, 11.512], [3.939, 5.173, 5.305], [8.042, 10.459, 7.796], [7.034, 8.044, 7.673], [0.086, 0.824, 7.732], [4.993, 6.322, 7.375], [9.786, 8.22, 6.167], [7.77, 4.099, 6.789], [8.143, 9.214, 9.93], [9.235, 4.966, 9.008], [5.064, 10.088, 9.546], [6.305, 4.276, 6.13], [5.329, 0.082, 6.412], [7.874, 3.78, 11.169], [7.97, 1.132, 6.684], [10.423, 5.112, 7.916], [1.947, 8.147, 11.32], [1.243, 5.021, 12.4], [9.626, 3.471, 21.081], [5.78, 7.057, 24.663], [9.449, 7.015, 21.148], [5.896, 10.492, 16.994], [3.586, 1.432, 17.822], [10.404, 5.316, 18.887], [0.279, 8.188, 19.133], [8.543, 1.806, 22.901], [1.823, 8.803, 24.29], [4.409, 0.054, 23.19], [4.343, 0.105, 21.092], [9.656, 3.556, 23.19], [2.986, 2.778, 16.173], [5.821, 5.301, 22.707], [4.286, 9.403, 18.792], [9.843, 10.394, 20.99], [7.142, 9.484, 19.871], [8.222, 7.052, 24.716], [2.97, 0.054, 24.714], [3.294, 5.304, 22.902], [8.993, 0.962, 16.838], [0.529, 7.056, 24.662], [9.452, 6.935, 16.208], [5.78, 3.553, 24.665], [0.572, 8.802, 22.705], [2.97, 3.553, 24.718], [1.822, 5.303, 24.29], [8.221, 0.053, 24.714], [7.075, 8.803, 24.291], [0.936, 10.362, 17.433], [1.823, 1.802, 24.29], [8.458, 1.561, 19.716], [0.571, 5.304, 22.703], [3.507, 9.24, 16.283], [9.123, 8.666, 20.064], [4.753, 7.105, 20.91], [3.293, 1.805, 22.901], [8.545, 8.803, 22.901], [8.542, 5.305, 22.9], [7.654, 7.036, 17.323], [7.935, 6.798, 19.226], [5.861, 7.666, 17.055], [0.192, 2.29, 18.517], [8.221, 3.555, 24.717], [5.821, 1.796, 22.708], [7.498, 0.566, 18.205], [0.57, 1.795, 22.706], [3.972, 7.283, 16.602], [7.17, 4.283, 20.272], [7.073, 1.802, 24.292], [5.356, 8.985, 20.518], [0.178, 8.559, 17.226], [8.956, 5.294, 20.276], [7.067, 2.431, 20.849], [4.429, 5.262, 20.062], [4.408, 3.555, 23.194], [3.909, 1.799, 19.943], [2.97, 7.053, 24.715], [5.821, 8.802, 22.707], [3.624, 1.238, 15.062], [9.659, 0.055, 23.188], [7.073, 5.304, 24.292], [3.293, 8.804, 22.9], [0.53, 3.556, 24.659], [4.408, 7.056, 23.191], [5.781, 0.055, 24.663], [0.529, 0.054, 24.662], [4.534, 3.392, 21.051], [0.065, 1.74, 20.494], [3.786, 6.168, 14.992], [9.659, 7.054, 23.188], [10.268, 4.25, 14.548], [3.796, 9.822, 13.354], [2.017, 1.705, 20.273], [0.135, 8.743, 14.924], [1.756, 7.175, 17.183], [10.324, 7.155, 14.612], [2.681, 3.736, 14.398], [6.0, 3.775, 17.273], [2.474, 5.145, 20.104], [4.156, 5.066, 12.253], [7.037, 5.148, 17.065], [5.973, 1.418, 19.572], [5.532, 7.964, 14.365], [3.826, 6.242, 18.319], [8.675, 9.035, 17.885], [9.957, 8.358, 11.28], [1.36, 6.522, 14.436], [4.902, 3.808, 18.636], [2.137, 4.246, 17.345], [4.271, 10.315, 17.35], [10.357, 4.102, 12.974], [0.128, 1.363, 17.117], [1.712, 5.63, 18.428], [6.954, 2.419, 17.374], [1.05, 2.103, 15.917], [2.82, 5.324, 13.596], [8.707, 4.45, 12.374], [5.09, 8.716, 13.04]]}, "structure_after_r2SCAN": {"cell_angstrom": [10.5, 10.5, 30.0], "elements": "O O O O Si O O Si O O O Si O O Si O O Si O O O O O O O O O O Si O Si O Si O O Si O Si O O O O Si O Si O O Si O O Si Si Si O O Si O O O O O Si Si O Si Si O Si Si Si O O O O O O O O O O O Hf Hf O Hf Hf O O O O O O O O O O O O O Hf O Hf O Hf O O O Hf O O O O Hf O O O O O Hf O Hf O Hf Hf Hf Hf Hf Hf Hf Hf O O O Hf Hf O O Hf O O O Hf O Hf O O O O O V O V O O O O O O O O O O O V V V Ta O O Ta O V", "tags": "1011110101001111001100110100100110001000100101010101011100000001010010011121111122212121112221212222221212111222111122121121111121221222222211121111111111111111111111111111", "positions_angstrom": [[1.335, 1.76, 10.116], [8.316, 8.392, 5.461], [4.896, 2.828, 10.721], [0.776, 10.459, 11.992], [1.3, 1.463, 11.745], [9.728, 6.579, 13.0], [6.318, 6.711, 5.282], [3.859, 0.918, 13.409], [1.421, 1.264, 5.536], [5.933, 0.519, 10.396], [6.534, 1.057, 5.961], [5.37, 5.598, 5.974], [5.732, 8.513, 9.851], [4.345, 5.101, 9.575], [6.989, 8.518, 10.902], [0.264, 2.427, 12.506], [9.181, 1.003, 5.602], [1.27, 0.757, 8.833], [5.172, 3.408, 15.933], [7.403, 2.253, 11.538], [0.269, 9.429, 5.737], [5.67, 9.144, 5.769], [7.614, 7.144, 11.457], [3.274, 7.399, 9.164], [2.613, 5.385, 7.577], [6.67, 4.66, 10.838], [7.86, 4.992, 8.139], [8.038, 2.604, 7.319], [5.055, 4.432, 10.844], [3.978, 0.631, 5.737], [2.709, 4.539, 6.193], [9.546, 6.097, 10.145], [3.33, 8.17, 10.579], [3.137, 3.019, 6.49], [5.168, 0.045, 8.035], [8.206, 8.943, 8.361], [0.968, 9.782, 9.488], [0.126, 0.5, 6.12], [1.202, 4.577, 5.601], [2.591, 0.856, 7.906], [2.763, 1.576, 12.417], [9.595, 8.329, 7.783], [6.825, 8.054, 6.044], [4.288, 7.543, 11.783], [2.78, 1.459, 6.405], [3.625, 9.743, 10.184], [8.992, 4.563, 5.799], [9.231, 6.963, 11.482], [10.44, 6.802, 5.809], [5.318, 1.381, 12.873], [10.389, 5.257, 6.282], [0.742, 9.21, 10.989], [3.793, 6.082, 8.418], [6.5, 9.24, 12.282], [9.022, 3.618, 9.899], [5.878, 1.748, 11.415], [3.939, 5.173, 5.305], [8.042, 10.459, 7.796], [7.034, 8.044, 7.673], [0.086, 0.824, 7.732], [4.993, 6.322, 7.375], [9.786, 8.22, 6.167], [7.77, 4.099, 6.789], [8.102, 9.172, 9.932], [9.235, 4.966, 9.008], [5.084, 9.997, 9.526], [6.305, 4.276, 6.13], [5.329, 0.082, 6.412], [7.966, 3.709, 11.151], [7.97, 1.132, 6.684], [10.423, 5.112, 7.916], [1.898, 8.121, 11.289], [1.415, 4.879, 12.358], [9.983, 3.268, 20.996], [6.148, 6.865, 24.586], [9.791, 6.831, 21.068], [6.188, 10.295, 16.909], [3.922, 1.284, 17.768], [10.677, 5.171, 18.794], [0.598, 8.07, 19.063], [8.91, 1.614, 22.824], [2.19, 8.61, 24.212], [4.777, -0.138, 23.113], [4.716, -0.097, 21.036], [10.024, 3.364, 23.113], [3.27, 2.627, 16.133], [6.189, 5.108, 22.63], [4.608, 9.233, 18.746], [10.18, 10.195, 20.928], [7.463, 9.291, 19.817], [8.59, 6.86, 24.638], [3.338, -0.139, 24.637], [3.661, 5.112, 22.824], [9.289, 0.775, 16.751], [0.897, 6.863, 24.584], [9.75, 6.78, 16.116], [6.148, 3.361, 24.588], [0.94, 8.61, 22.627], [3.338, 3.361, 24.64], [2.19, 5.111, 24.212], [8.589, -0.139, 24.636], [7.442, 8.61, 24.213], [1.254, 10.187, 17.256], [2.19, 1.609, 24.212], [8.822, 1.328, 19.61], [0.938, 5.112, 22.626], [3.761, 9.098, 16.254], [9.436, 8.479, 20.022], [5.072, 6.904, 20.846], [3.661, 1.613, 22.824], [8.912, 8.611, 22.823], [8.91, 5.112, 22.822], [7.962, 6.846, 17.274], [8.224, 6.583, 19.176], [6.166, 7.446, 16.967], [0.544, 2.066, 18.443], [8.589, 3.363, 24.64], [6.188, 1.603, 22.63], [7.8, 0.386, 18.115], [0.938, 1.602, 22.628], [4.258, 7.132, 16.523], [7.533, 4.036, 20.224], [7.441, 1.61, 24.214], [5.69, 8.774, 20.462], [0.464, 8.401, 17.168], [9.277, 5.099, 20.232], [7.476, 2.198, 20.786], [4.668, 5.093, 20.0], [4.775, 3.363, 23.116], [4.249, 1.575, 19.923], [3.338, 6.861, 24.638], [6.189, 8.609, 22.63], [3.776, 1.086, 14.977], [10.027, -0.138, 23.111], [7.441, 5.111, 24.214], [3.661, 8.611, 22.823], [0.898, 3.363, 24.582], [4.776, 6.863, 23.113], [6.148, -0.138, 24.586], [0.897, -0.138, 24.584], [4.783, 3.222, 20.962], [0.42, 1.525, 20.424], [4.0, 5.888, 15.017], [10.027, 6.862, 23.111], [10.434, 4.298, 14.535], [3.798, 9.785, 13.183], [2.356, 1.39, 20.171], [0.29, 8.637, 14.78], [2.022, 7.016, 17.074], [10.568, 7.043, 14.517], [2.878, 3.559, 14.35], [6.324, 3.606, 17.166], [2.722, 4.966, 20.022], [4.336, 4.908, 12.22], [7.388, 4.95, 16.933], [6.315, 1.249, 19.512], [5.355, 7.891, 14.402], [4.078, 6.115, 18.264], [8.961, 8.824, 17.807], [9.916, 8.399, 11.3], [1.644, 6.494, 14.302], [5.291, 3.74, 18.552], [2.411, 4.076, 17.291], [4.569, 10.148, 17.31], [10.471, 4.107, 12.958], [0.424, 1.196, 17.011], [1.99, 5.484, 18.346], [7.248, 2.225, 17.305], [1.292, 2.0, 15.825], [3.019, 5.162, 13.584], [8.78, 4.356, 12.37], [5.023, 8.601, 13.01]]}, "run_times": ["melt and quench of 2 cells with the learned potential PET-MAD, 64 runs (172 atoms): 4,335 to 5,712 s each on 4 vCPUs (AMD EPYC).", "r²SCAN relaxation, 128 runs (172 atoms): 114 to 1,247 s each on 16 vCPUs (AMD EPYC, Intel Xeon).", "HSE06 single point, 4 runs (172 atoms): 740 to 2,369 s each on 16 vCPUs (AMD EPYC, Intel Xeon)."]}